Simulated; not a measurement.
{"formula": "Ti4W2Si3C3", "space_group": "C2/c", "property": "orbital make-up of the electronic states", "method": {"name": "r²SCAN, with Löwdin's projections of the states", "program": "our DFT code", "known_error": "In our tests on 61 crystals, our DFT code and VASP agreed within 0.05 eV on a centre and 1 point on a share nine times in ten, but another choice of orbitals often changes a share by 10 to 60% of itself, and typically moves a centre by 0.1 eV, or by 0.3 for an early metal's d and 0.7 for a metal's p."}, "notes": ["Our DFT code projects the states on free atoms' orbitals, made orthogonal by Löwdin's method, and our own script averages over energy, so counts and shares are approximate.", "A shell's centre is the mean energy of the middle 80% of its filled states, over all its element's atoms, and its marks are the means around their 10% and 90% points. Its count includes its share of the bonds, so a formally empty shell has one too.", "Energies are from the Fermi level, and states are counted down to −17 eV. A shell may have gaps between its marks, so its centre is a mean and needn't be a level. Weight in a distant band can pull a mark far out, and the centre too.", "Densities of states are of both spins, and are converged to about 5%, except beside narrow peaks and in dips. Those at the Fermi level are averaged over about 0.1 eV, so beside a steep edge they take in its tail.", "The rest of the states lies in shells that aren't named, such as most elements' outer s, or in no orbital, as between the atoms. Most metals' empty p shells aren't projected on, so their neighbours' counts and shares take in part of that weight.", "These states are calculated without spin–orbit coupling, which would split W 5d."], "structure": {"cell": {"a": 9.118, "b": 5.273, "c": 13.077, "beta": 103.5}, "sites": [["Ti", "8f", 0.115, 0.0808, 0.0967], ["Ti", "8f", 0.2167, 0.0854, 0.4034], ["W", "8f", 0.0566, 0.4142, 0.9122], ["Si", "4e", 0, 0.8835, 0.25], ["Si", "8f", 0.1502, 0.435, 0.2504], ["C", "4c", 0.25, 0.25, 0], ["C", "8f", 0.0851, 0.2448, 0.4999]], "relaxed_in": "r²SCAN", "starting_structure": "a calculated one from the Open Quantum Materials Database"}, "values": {"filled_shells": {"Ti 3d": {"electrons_per_atom": 2.9, "centre_eV": -2.95, "lower_mark_eV": -7.4, "upper_mark_eV": -0.5}, "W 5d": {"electrons_per_atom": 5.0, "centre_eV": -3.99, "lower_mark_eV": null, "upper_mark_eV": -0.8}, "Si 3p": {"electrons_per_atom": 2.8, "centre_eV": -3.95, "lower_mark_eV": null, "upper_mark_eV": -1.6}, "C 2p": {"electrons_per_atom": 3.3, "centre_eV": -4.68, "lower_mark_eV": -6.4, "upper_mark_eV": -2.8}}, "states_at_the_fermi_level_per_eV_per_atom": 0.47, "mean_states_per_eV_per_atom_in_ranges_from_the_fermi_level": {"−1.5 to 0 eV": 0.34, "−0.3 to 0 eV": 0.42, "0 to 0.3 eV": 0.48, "0 to 1.5 eV": 0.56}, "shares_at_the_fermi_level_percent": {"Ti 3d": 53, "W 5d": 27, "Si 3p": 10, "C 2p": 4, "the rest": 6}, "states_at_the_fermi_level_per_eV_per_atom_of_its_element": {"Ti 3d": 0.74, "W 5d": 0.77, "Si 3p": 0.19, "C 2p": 0.069}}, "ground_state": {"method": "r²SCAN", "program": "our DFT code", "energy_above_hull_meV_per_atom": 81, "magnetic_order": "none"}, "notes_on_the_results": {"notes": ["Part of W 5d lies far down, among the s bands, which pull its lower mark down to −8.8 eV, so that isn't given as a value.", "Part of Si 3p lies far down, among the s bands, which pull its lower mark down to −8.2 eV, so that isn't given as a value.", "Within 1.5 eV of the Fermi level the density of states, per eV and atom and averaged over about 0.1 eV, is highest (0.72) at +1.35 eV. Within 1.5 eV of the Fermi level it is lowest (0.27) at −1.00 eV."]}, "run_times": {"this_property": ["Our DFT code, r²SCAN single point with density of states (24 atoms, 8×8×8 k-mesh, 15×15×15 k-mesh for the density of states): 6.6 min on 16 vCPUs (Intel Xeon)."]}}